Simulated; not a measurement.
{"formula": "CaIr4Zn8", "space_group": "I4/mmm", "property": "relaxed structure and formation energy", "method": {"name": "r²SCAN", "program": "dft", "known_error": "On alloys and other crystals with few anions or none in our tests, it missed measured formation enthalpies by 0.05 eV per atom and volumes by 1.5% on average. Its competing phases and elements may have used any of our builds. Put on one zero, their energies agreed within 0.13 meV per atom in nine of ten, but about one magnetic run in fifty ended in another state."}, "notes": ["A learned potential took the relaxation's first steps, and DFT finished it. No distortion of lower symmetry was looked for, except any that an order of spins or orbitals brings, so the crystal may be unstable against one.", "The values with spin–orbit coupling rest on a further run, with no atom moved. All the others leave it out.", "The hull is built from a list of measured and predicted phases of these elements, in the same method. Most of those were relaxed by a learned potential and then loosely by DFT, which in a few left the potential's cell as it was.", "In our tests the cohesive energies of 22 transition metals missed by 0.4 eV per atom on average, and a compound carries its elements' errors in proportion.", "The states at the Fermi level are averaged over about 0.1 eV.", "A label such as Zn1 counts that element's sites, in the structure's order.", "The formation energy is relative to fcc Ca, fcc Ir and hcp Zn.", "Our list of phases has no other structure of this formula, so none was compared."], "values": {"formation_energy_eV_per_atom": -0.36, "energy_above_hull_meV_per_atom": 0, "cohesive_energy_eV_per_atom": 3.62, "band_gap_eV": 0.0, "states_at_fermi_level_per_eV_per_atom": 0.33, "unenhanced_sommerfeld_coefficient_mJ_per_K2_per_mol_of_atoms": 0.77, "density_g_per_cm3": 10.86, "volume_Å3_per_atom": 15.66, "magnetic_order": "none", "formation_energy_with_spin_orbit_eV_per_atom": -0.351, "band_gap_with_spin_orbit_eV": 0.0, "states_at_fermi_level_with_spin_orbit_per_eV_per_atom": 0.36, "dimensions_of_bonding": 3, "is_polar": false, "nearest_neighbours_Å": {"Ir–Zn": 2.56, "Ca–Zn": 2.79}, "neighbours": {"Ca": "12 Zn (4 at 2.79 and 8 at 3.43 Å) and 8 Ir at 3.33 Å", "Ir": "8 Zn (4 at 2.56 and 4 at 2.63 Å), 2 Ir at 2.79 Å and 2 Ca at 3.33 Å [distorted icosahedron]", "Zn1": "4 Ir at 2.63 Å, 5 Zn (2 at 2.72, 2 at 2.90 and 1 at 2.97 Å) and 1 Ca at 2.79 Å", "Zn2": "4 Ir at 2.56 Å, 6 Zn (2 at 2.72, 2 at 2.81 and 2 at 2.90 Å) and 2 Ca at 3.43 Å"}, "lowest_mixture_of_other_formulas": [{"formula": "Ir4Zn9", "space_group": "I4/mmm", "share_of_atoms": 0.512, "formation_energy_eV_per_atom": -0.305, "structure_is_from": "our own calculations"}, {"formula": "CaIr2Zn3", "space_group": "P6/mmm", "share_of_atoms": 0.416, "formation_energy_eV_per_atom": -0.429, "structure_is_by_analogy": true}, {"formula": "Ca2Ir3Zn14", "space_group": "R-3m", "share_of_atoms": 0.071, "formation_energy_eV_per_atom": -0.333, "structure_is_from": "our own calculations"}], "energy_above_that_mixture_meV_per_atom": -2}, "structure": {"cell": {"a": 8.547, "c": 5.575}, "sites": [["Ca", "2a", 0, 0, 0], ["Ir", "8f", 0.25, 0.25, 0.25], ["Zn", "8i", 0.3262, 0, 0], ["Zn", "8j", 0.2671, 0.5, 0]], "relaxed_in": "r²SCAN", "before_relaxation": {"source": "a calculated one from the Alexandria database", "space_group": "I4/mmm", "cell": {"a": 8.658, "c": 5.621}, "sites": [["Ca", "2a", 0, 0, 0], ["Ir", "8f", 0.25, 0.25, 0.25], ["Zn", "8i", 0.327, 0, 0], ["Zn", "8j", 0.2681, 0.5, 0]]}}, "notes_on_the_results": {"notes": ["The relaxed crystal is itself among the listed phases, one from Alexandria.", "No lower state came from starting with parallel spins."]}, "run_times": {"relaxation_and_ground_state": ["The learned potential PET-MAD, first guess at the structure, which DFT may not use (13 atoms): 12 s on 4 vCPUs (Intel Xeon).", "r²SCAN single point, 5 runs (13 atoms): from 13 s (45 k-points, spin-polarised) to 16 s (500 k-points) on 4 vCPUs, summing to 71 s.", "r²SCAN relaxation (13 atoms, 256 k-points, 6 steps): 36 s on 4 vCPUs (Intel Xeon Platinum 8259CL).", "r²SCAN single point with band energies (13 atoms, 256 k-points, bands at 139 k-points): 11 s on 16 vCPUs (AMD EPYC).", "r²SCAN single point with density of states (13 atoms, 6×6×6 k-mesh, 12×12×12 k-mesh for the density of states): 14 s on 4 vCPUs (AMD EPYC 9R45).", "r²SCAN+SOC single point with density of states (13 atoms, 6×6×6 k-mesh, 12×12×12 k-mesh for the density of states): 33 s on 16 vCPUs (AMD EPYC).", "Together these used 21 vCPU-minutes."]}}